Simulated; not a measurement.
{"fragment": "HfCl3", "formula": "HfCl3", "face": "HfSi(210)", "about": "Part of a network of reactions for the thermal atomic layer deposition of HfSi on itself. The slab was cut from the crystal at rev-vdW-DF2's lattice (a = 6.878, b = 3.778, c = 5.234 Å), and is 6.0 Å thick, with its lowest 42% of atoms held and Si outermost. In rev-vdW-DF2 it had the lowest surface energy of 39 endings of 9 low-index faces that aren't polar, each in its smallest cell, at chemical potentials midway between those of the film's equilibria with its two neighbouring solids. In rev-vdW-DF2's tests of this slab with Cl, CO and an adatom, a finer k-mesh than the energies' moved an energy of adsorption by up to 0.004 eV (0.2%), a wider cell (where the site was the same) by 0.009 eV (0.5%), and more held layers by 0.07 eV (4.1%), where the percentages are of those energies' mean size.", "method": "Plane-wave PAW DFT. rev-vdW-DF2 made the structures and vibrations, from starts that learned potentials proposed, and r²SCAN+rVV10, optB88-vdW and RPBE are single points on those structures. optB88-vdW is close kin to rev-vdW-DF2, so their agreement shows little, and RPBE has no dispersion, so it binds large fragments too weakly. A star marks what is adsorbed. Each fragment is alone in its cell on a clean face, where a film that grows is crowded and rough. Energies are electronic, with no zero-point energy unless they say so. The slab is Hf24Si24, with its lowest 20 atoms held, in a cell of 1.07 nm² by 22.5 Å, with a dipole correction. Its k-mesh is 2×2 shifted for structures and 3×3 for energies, which are extrapolated from a Gaussian smearing of 0.2 eV. Each energy had a search for lower electronic states. rev-vdW-DF2's also tested for a magnet, and the other methods have spin only where it found one. Free molecules and solids were relaxed in rev-vdW-DF2 too, in cells and meshes of their own, and each method has one cutoff for them and the slab. Atoms count as bonded within 1.22 times the sum of their covalent radii plus 0.1 Å, and hollows of different stacking aren't told apart. Wavenumbers are with the slab held still, so by the reduced mass the stretch of a bond to one of its atoms is too low, by up to about half where that atom is much the lighter.", "search": "The learned potential PET-MAD relaxed 112 starts, which were made by docking it at random sites. It then tried 64 changes to the lowest. Another learned potential relaxed 144 more starts. DFT relaxed 5 of the proposed structures.", "known_errors": ["Against 9 binding energies of H, O and small molecules on Ru, Rh and Ir, derived from measurements, the mean absolute error was 0.33 eV (29% of the mean size) in rev-vdW-DF2, 0.49 (43%) in r²SCAN+rVV10, 0.33 (29%) in optB88-vdW and 0.29 (25%) in RPBE. In rev-vdW-DF2, all of them were too strong. RPBE's error is mostly that of NH₃ and two alkanes, which it binds too weakly or not at all. In rev-vdW-DF2, 7 differences between them of over 0.2 eV (0.61 on average) were 25% off, and 100% had the right sign. So rev-vdW-DF2 missed our pass mark (0.2 eV and 25%, with differences under 50% off and 85% right in sign). Trends between faces are barely tested. No measured case had a halogen, a precursor or a large ligand, or was on Mo or a compound.", "In all 26 whole reactions that were checked against tabulated enthalpies (of metal halides, carbonyls and RuO₄), all four methods put the way from the gaseous precursor to the film too far uphill, by a mean 1.6 to 1.9 eV a molecule (47% to 57% of the mean size). Their spread doesn't show this error, and how it's shared among the steps is unknown.", "A random 75 early fragments were searched again, about three times as hard and from another seed. In rev-vdW-DF2 that found a state over 0.1 eV lower (3% of a mean formation energy) in 6 of them, by at most 0.8 eV. The larger ones among them had had about 50 to 65 starts on PET-MAD, where later ones have 112."], "adsorption_energy_eV": {"reaction": "HfCl3(g) → HfCl3*", "unpaired_electrons_in_the_gas": 1, "rev-vdW-DF2": -3.86, "r²SCAN+rVV10": -4.02, "optB88-vdW": -3.84, "RPBE": -2.64, "range": "1.38 eV, 38% of their mean size (0.18 eV without RPBE)", "signs": "agree"}, "formation_energy_eV": {"reaction": "Hf(solid) + 3 HCl(g) → HfCl3* + 1.5 H2(g)", "rev-vdW-DF2": -6.41, "r²SCAN+rVV10": -6.83, "optB88-vdW": -6.64, "RPBE": -5.4, "range": "1.43 eV, 23% of their mean size (0.42 eV without RPBE)", "signs": "agree"}, "desorption": {"about": "Whole, by detailed balance with an ideal gas, assuming that every collision sticks with no barrier, on 15 sites a nm². It may react sooner. The adsorbate's atoms vibrate harmonically on a rigid slab, with imaginary modes and those under 50 cm⁻¹ raised to that, which understates the entropy of what is loosely bound.", "°C": [200, 300, 400], "rev-vdW-DF2_zero_point_change_on_adsorbing_eV": 0.03, "free_energy_of_adsorption_at_10_Pa_eV": {"rev-vdW-DF2": [-2.45, -2.17, -1.9], "r²SCAN+rVV10": [-2.61, -2.33, -2.06], "optB88-vdW": [-2.44, -2.16, -1.88], "RPBE": [-1.23, -0.95, -0.68]}, "log10_rate_constant_per_s": {"rev-vdW-DF2": [-22.4, -15.5, -10.6], "r²SCAN+rVV10": [-24.1, -16.9, -11.8], "optB88-vdW": [-22.3, -15.3, -10.5], "RPBE": [-9.4, -4.7, -1.5], "range": [14.7, 12.2, 10.3], "range_without_RPBE": [1.8, 1.6, 1.3]}}, "in_rev-vdW-DF2": {"bonded": "Hf to 3 Hf and 2 Si; Cl to 1 Hf (×2)", "bonds_to_the_slab_Å": {"Hf1–Si(s)": [2.67, 2.71], "Hf1–Hf(s)": [3.47, 3.47, 3.5], "Cl3–Hf(s)": [2.67], "Cl4–Hf(s)": [2.61]}, "own_bonds_Å": {"Hf1–Cl2": 2.34, "Hf1–Cl3": 2.44, "Hf1–Cl4": 2.46}, "bader_charge_e": -0.12, "bader_charges_e": {"Hf1": 1.83, "Cl2": -0.61, "Cl3": -0.66, "Cl4": -0.67}, "work_function_eV": {"clean": 4.4, "with_it": 4.62}, "d_band_centre_of_the_bonded_atoms_when_clean_eV": 1.4, "largest_move_of_a_slab_atom_Å": 0.2, "wavenumbers_cm-1": "36 53 60 71 86 99 124 168 196 275 293 348", "poses_and_their_eV_above_it_on_the_structures_mesh": [["Hf to 3 Hf and 2 Si; Cl to 1 Hf (×2)", 0.0], ["Hf to 3 Hf and 2 Si; Cl to 1 Hf (×3)", 0.03], ["Hf to 3 Hf and 2 Si; Cl to 1 Hf (×3)", 0.05], ["Hf to 3 Hf and 2 Si; Cl to 1 Hf (×3)", 0.24]], "structure_Å": "Hf1 0.00 0.00 1.75; Cl2 -1.69 -0.60 3.25; Cl3 2.05 -1.19 2.33; Cl4 0.07 2.40 2.27; Si(s) 0.45 0.33 -0.91; Hf(s) -2.25 0.33 -0.87; Hf(s) 2.23 -1.72 -0.28; Hf(s) -0.13 2.85 -0.29; Si(s) -0.55 -1.85 -0.09"}, "run_times": ["a search for a fragment's poses with the learned potential PET-MAD (52 atoms): 311 s on 16 vCPUs (Intel Xeon).", "relaxations with a learned potential, and not DFT (52 atoms): 13 s on one shared H100.", "rev-vdW-DF2 relaxation of a slab, 6 runs (48 to 52 atoms): 69 to 211 s each on 16 vCPUs (Intel Xeon).", "rev-vdW-DF2 single point on a slab, with a search for lower electronic states, 4 runs (48 to 52 atoms): 25 to 540 s each on 16 vCPUs (AMD EPYC, Intel Xeon).", "r²SCAN+rVV10 single point on a slab, with a search for lower electronic states, 2 runs (48 to 52 atoms): 90 to 126 s each on 16 vCPUs (AMD EPYC, Intel Xeon).", "optB88-vdW single point on a slab, with a search for lower electronic states, 2 runs (48 to 52 atoms): 26 to 50 s each on 16 vCPUs (AMD EPYC).", "RPBE single point on a slab, with a search for lower electronic states, 2 runs (48 to 52 atoms): 24 to 104 s each on 16 vCPUs (AMD EPYC, Intel Xeon).", "rev-vdW-DF2 force constants of an adsorbate by finite differences in the DFT code (52 atoms): 204 s on 16 vCPUs (AMD EPYC)."]}